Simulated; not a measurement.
{"formula": "Y3AlN", "space_group": "Pm-3m", "property": "vacancy", "of": {"defect": "Y vacancy", "charge": 0}, "method": {"name": "r²SCAN supercell, relaxed in a fixed cell", "program": "dft", "known_error": "In 25 pure metals the vacancy's energy was 0.3 eV from the measured one on average and up to 1.1 eV off; no alloy or metallic compound was checked, and of magnetic compounds only two oxides, whose O vacancies were 0.3 and 0.9 eV too high."}, "notes": ["It is in a supercell of 50 atoms that repeats every 10.7 Å.", "Its cell was run without spin, so no moment was looked for.", "In the compound the chemical potential of Y is at most its element's, and wherever it is lower, the vacancy costs less by as much."], "structure": {"cell": {"a": 4.769}, "sites": [["Y", "3c", 0, 0.5, 0.5], ["Al", "1a", 0, 0, 0], ["N", "1b", 0.5, 0.5, 0.5]], "relaxed_in": "r²SCAN", "starting_structure": "a calculated one, made by putting other elements into a structure from the Materials Project or the Crystallography Open Database and relaxing it with the learned potential PET-OMat"}, "values": {"formation_energy_with_its_atom_put_in_its_element_eV": 1.86, "the_same_with_no_atom_moved_eV": 2.84, "element_as": "hcp Y (space group P6_3/mmc, ferromagnetic in r²SCAN, unlike the real metal; the moments lower that metal by about 40 meV per Y atom)", "change_of_net_moment_muB": null}, "ground_state": {"method": "r²SCAN", "program": "dft", "energy_above_hull_meV_per_atom": 0, "magnetic_order": "none"}, "notes_on_the_results": {"notes": ["Relaxing moves the nearest atoms: 2 N by 0.10 Å outwards.", "A learned potential (PET-OMat) gave DFT its first guess, and found no other low minimum by pushing the atoms around this vacancy."]}, "run_times": {"this_property": ["The learned potential PET-OMat, relaxations of a supercell with a vacancy (49 atoms, 1 defect position): 24 s on 16 vCPUs (AMD EPYC).", "r²SCAN relaxation in a fixed cell, 2 runs (18 k-points, 4 steps): 28 s (50 atoms) and 63 s (49 atoms) on 16 vCPUs (Intel Xeon).", "r²SCAN single point, 2 runs (5 atoms): 6 s (180 k-points) and 72 s (1,500 k-points) on 4 vCPUs (Intel Xeon 6975P-C).", "r²SCAN single point, 2 runs (49 atoms): 22 s (18 k-points) and 2.6 min (150 k-points) on 16 vCPUs (Intel Xeon).", "Together these used 84 vCPU-minutes.", "Its runs, timed or not, include those on the perfect crystal, but not any shared ones behind its element's energy."]}}